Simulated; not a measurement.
{"material": "amorphous Al₀.₉Hf₀.₁O₁.₅₅ on InGaAs₂", "family": "amorphous insulators on silicon, germanium and other cubic channels", "design": {"channel": "InGaAs2", "host": "Al", "guest": "Hf", "share": 0.1, "nitrogen": 0}, "what": "one cell of amorphous Al₀.₉Hf₀.₁O₁.₅₅", "formula": "Al42Hf5O73", "method": "Quenched from the melt with the learned potential PET-MAD, which also gave the vibrations, and relaxed with its cell in r²SCAN (our DFT code). The gap with vibrations is from one snapshot, so its difference from the gap at rest is noisy. A gap is at Γ. It passes over one filled level for every 20 anions, and up to as many empty ones that are spread over fewer than ten atoms. Our DFT code is version 0.2.0, and VASP is version 6.6.1, in our patched build r10. PET-MAD gives forces in two ways, as the gradient of its energy and by a quicker direct prediction, which needn't agree with it. This cell was quenched with the gradient, and the glasses in the method's own check against measurements with the direct forces. The optical permittivity is from r²SCAN in VASP.", "check_against_measurements": {"summary": "This method failed its check, against internal photoemission from one group on 12 channels and photoemission from seven groups on silicon. Between channels, a change in the insulator's conduction edge over the channel's valence edge was 0.68 eV off (root mean square), where 0.5 was allowed and predicting no change gives 0.70. A change of insulator was 0.69 eV off for electrons, against 0.64, and 0.87 for holes, against 0.92. Without silica, both were about twice as far off as predicting no change. Against internal photoemission, the conduction edges of insulators other than silica lay 0.5 eV too low on silicon, on average, and 0.5 eV too high on germanium. Barriers for holes were 0.7 eV too high on average, and Al₂O₃'s and HfO₂'s on silicon 0.9 to 2.3 eV too high. Nine of the alloy channels weren't compared, SiGe among them. The channel's gap, which the barrier for electrons subtracts, is unchecked, as are the density, the permittivity and the bonds.", "properties": {}}, "caveats": ["By our own rule, a cell is partly crystallised if its cations' strongest Bragg peak is over half a perfect crystal's. Glassy ones have 0.15 to 0.4 of it, and some lie between.", "The hybrid's gaps of these glasses can miss those of real films by about 2 eV either way. Silica's is 9.9 eV against a measured 8.9 (Afanas'ev and Stesmans, 2000)."], "quench_ps": 13.8, "partly_crystallised": false, "density_g_cm3": 3.965, "optical_permittivity_zz": 2.941, "gap_ev": {"r2scan": 4.615, "hse06": 5.693, "dielectric_dependent_pbe0": 7.347, "dielectric_dependent_pbe0_with_vibrations": 6.929}, "cations": {"Al": {"anions_around": 4.667, "median_bond_angstrom": 1.818}, "Hf": {"anions_around": 6.2, "median_bond_angstrom": 2.107}}, "largest_force_left_ev_angstrom": 0.023, "structure_from_learned_potential": {"lattice_angstrom": [[11.058, 0.0, 0.0], [0.0, 11.058, 0.0], [0.0, 0.0, 11.058]], "sites_fractional": [["O", 0.6191, 0.8902, 0.0775], ["Al", 0.1024, 0.3148, 0.9248], ["Al", 0.6332, 0.975, 0.2164], ["Al", 0.3642, 0.014, 0.7875], ["Hf", 0.6183, 0.7698, 0.7472], ["O", 0.3747, 0.2842, 0.9387], ["O", 0.476, 0.4818, 0.349], ["O", 0.5968, 0.3538, 0.9542], ["O", 0.8051, 0.3289, 0.6483], ["Al", 0.8692, 0.1096, 0.3148], ["O", 0.3826, 0.8394, 0.0051], ["Al", 0.3566, 0.4365, 0.9867], ["O", 0.3473, 0.0519, 0.948], ["O", 0.4065, 0.4983, 0.5938], ["Al", 0.851, 0.154, 0.0867], ["Al", 0.4787, 0.9769, 0.0309], ["O", 0.1928, 0.334, 0.2715], ["Al", 0.8605, 0.6329, 0.9009], ["O", 0.1195, 0.3948, 0.6896], ["Al", 0.4299, 0.5765, 0.7325], ["O", 0.0027, 0.5782, 0.8281], ["O", 0.3714, 0.4478, 0.1444], ["O", 0.6074, 0.8498, 0.5781], ["O", 0.2568, 0.585, 0.7307], ["O", 0.9431, 0.5464, 0.5865], ["O", 0.9548, 0.1981, 0.2135], ["Al", 0.2461, 0.4697, 0.6078], ["O", 0.9779, 0.6519, 0.3831], ["Al", 0.1124, 0.9011, 0.6997], ["O", 0.3671, 0.198, 0.178], ["O", 0.2189, 0.6943, 0.9467], ["O", 0.7161, 0.697, 0.2147], ["Al", 0.8981, 0.6959, 0.6062], ["O", 0.3524, 0.716, 0.4171], ["O", 0.2046, 0.4427, 0.9314], ["O", 0.5676, 0.1252, 0.5516], ["O", 0.2301, 0.0008, 0.3015], ["O", 0.1171, 0.8966, 0.0417], ["Al", 0.5473, 0.5214, 0.5197], ["Al", 0.1144, 0.0139, 0.4232], ["O", 0.942, 0.7841, 0.2146], ["O", 0.6467, 0.9203, 0.3667], ["Al", 0.4202, 0.2144, 0.5671], ["Al", 0.9629, 0.8541, 0.0784], ["Al", 0.8992, 0.2652, 0.5351], ["O", 0.1294, 0.1834, 0.8269], ["Al", 0.8677, 0.2195, 0.7755], ["Al", 0.1597, 0.5754, 0.8566], ["Al", 0.1735, 0.3217, 0.4249], ["O", 0.9619, 0.1716, 0.6493], ["O", 0.6337, 0.6885, 0.9357], ["O", 0.011, 0.9615, 0.8106], ["O", 0.7424, 0.4746, 0.3051], ["Al", 0.9761, 0.4586, 0.7174], ["O", 0.7691, 0.4983, 0.8866], ["O", 0.987, 0.4593, 0.2749], ["Al", 0.9724, 0.8163, 0.3748], ["Al", 0.6115, 0.5756, 0.2704], ["O", 0.2774, 0.3082, 0.5621], ["O", 0.9051, 0.7821, 0.9468], ["O", 0.3342, 0.1186, 0.6746], ["O", 0.4402, 0.7316, 0.7713], ["Al", 0.6514, 0.2572, 0.6332], ["Al", 0.3082, 0.1798, 0.0371], ["O", 0.5863, 0.2982, 0.2428], ["Al", 0.3712, 0.0828, 0.302], ["Al", 0.5477, 0.9763, 0.4926], ["O", 0.4529, 0.5205, 0.8862], ["O", 0.7897, 0.3063, 0.075], ["O", 0.5725, 0.1056, 0.9475], ["O", 0.4041, 0.2192, 0.3959], ["Hf", 0.8778, 0.5991, 0.2302], ["O", 0.0168, 0.3685, 0.0496], ["Al", 0.6818, 0.7832, 0.4483], ["O", 0.1366, 0.0062, 0.5911], ["Al", 0.6145, 0.5209, 0.9373], ["Al", 0.8922, 0.8507, 0.8], ["O", 0.6239, 0.5145, 0.1042], ["Hf", 0.35, 0.6081, 0.2826], ["Hf", 0.0588, 0.0574, 0.9559], ["O", 0.6197, 0.6386, 0.4287], ["O", 0.0115, 0.3526, 0.4737], ["Al", 0.6869, 0.3362, 0.3664], ["O", 0.0031, 0.7908, 0.6772], ["Al", 0.6113, 0.7301, 0.0926], ["Al", 0.5169, 0.2486, 0.8734], ["O", 0.5132, 0.9515, 0.7839], ["Al", 0.2384, 0.8012, 0.0718], ["O", 0.7996, 0.2204, 0.4147], ["Al", 0.0505, 0.3302, 0.2005], ["O", 0.7506, 0.0834, 0.2057], ["O", 0.2477, 0.7522, 0.2173], ["O", 0.1851, 0.4966, 0.4579], ["O", 0.9541, 0.9909, 0.3769], ["Al", 0.8761, 0.4145, 0.9871], ["O", 0.8978, 0.1537, 0.9253], ["O", 0.9463, 0.3532, 0.8399], ["Al", 0.2775, 0.8492, 0.3648], ["O", 0.9239, 0.0053, 0.0743], ["O", 0.5111, 0.2779, 0.7138], ["O", 0.7446, 0.9139, 0.8022], ["O", 0.8934, 0.5688, 0.0533], ["Al", 0.4165, 0.3292, 0.2629], ["O", 0.1238, 0.8461, 0.4242], ["O", 0.6169, 0.3687, 0.5086], ["Al", 0.0226, 0.5097, 0.4361], ["O", 0.589, 0.5988, 0.6718], ["O", 0.1306, 0.1697, 0.4527], ["Al", 0.6439, 0.356, 0.1066], ["O", 0.2541, 0.8932, 0.7794], ["O", 0.4056, 0.9645, 0.4253], ["O", 0.8076, 0.707, 0.745], ["Al", 0.3285, 0.7789, 0.8643], ["O", 0.492, 0.6778, 0.196], ["Hf", 0.1528, 0.1857, 0.6444], ["Al", 0.6473, 0.0345, 0.8232], ["O", 0.1524, 0.1942, 0.0425], ["O", 0.4783, 0.0106, 0.1934], ["O", 0.8371, 0.7863, 0.4863], ["O", 0.7159, 0.1597, 0.755]]}, "structure_after_r2scan": {"lattice_angstrom": [[11.06, -0.239, -0.062], [-0.239, 11.263, -0.099], [-0.062, -0.099, 10.743]], "sites_fractional": [["O", 0.6112, 0.8888, 0.0727], ["Al", 0.1035, 0.3152, 0.9311], ["Al", 0.6286, 0.9879, 0.2051], ["Al", 0.366, 0.9986, 0.7768], ["Hf", 0.6257, 0.7767, 0.7251], ["O", 0.3757, 0.2836, 0.9376], ["O", 0.4627, 0.474, 0.3486], ["O", 0.604, 0.3418, 0.9551], ["O", 0.8151, 0.33, 0.6566], ["Al", 0.8713, 0.1112, 0.3175], ["O", 0.3737, 0.8381, 0.9877], ["Al", 0.3548, 0.4353, 0.982], ["O", 0.3381, 0.0497, 0.939], ["O", 0.4077, 0.4914, 0.6046], ["Al", 0.8614, 0.1569, 0.0869], ["Al", 0.4689, 0.9704, 0.0211], ["O", 0.1996, 0.3411, 0.2853], ["Al", 0.8393, 0.6382, 0.9148], ["O", 0.1068, 0.4677, 0.7017], ["Al", 0.4483, 0.5776, 0.7408], ["O", 0.9818, 0.5815, 0.8466], ["O", 0.3517, 0.4547, 0.1427], ["O", 0.6035, 0.8439, 0.557], ["O", 0.2784, 0.6104, 0.7422], ["O", 0.9142, 0.5395, 0.5855], ["O", 0.9593, 0.2075, 0.2222], ["Al", 0.2462, 0.4846, 0.6181], ["O", 0.9791, 0.6603, 0.4127], ["Al", 0.1158, 0.8882, 0.6866], ["O", 0.3656, 0.2063, 0.1796], ["O", 0.2031, 0.6882, 0.9413], ["O", 0.7127, 0.7021, 0.2366], ["Al", 0.8916, 0.6915, 0.5823], ["O", 0.3517, 0.7302, 0.4182], ["O", 0.2082, 0.4402, 0.9173], ["O", 0.5714, 0.1247, 0.5436], ["O", 0.2311, 0.0087, 0.2915], ["O", 0.1184, 0.8969, 0.0414], ["Al", 0.5464, 0.5138, 0.5222], ["Al", 0.1151, 0.0173, 0.4097], ["O", 0.9436, 0.7783, 0.2176], ["O", 0.6418, 0.9239, 0.3515], ["Al", 0.4253, 0.2073, 0.5724], ["Al", 0.9648, 0.8567, 0.083], ["Al", 0.9066, 0.2657, 0.5404], ["O", 0.1304, 0.1905, 0.8265], ["Al", 0.8727, 0.2171, 0.7803], ["Al", 0.1446, 0.5652, 0.8407], ["Al", 0.1715, 0.3238, 0.4431], ["O", 0.9624, 0.1684, 0.6506], ["O", 0.6687, 0.6706, 0.9566], ["O", 0.0221, 0.9545, 0.8031], ["O", 0.745, 0.4775, 0.3197], ["Al", 0.9438, 0.4676, 0.7274], ["O", 0.773, 0.4881, 0.8813], ["O", 0.994, 0.4715, 0.287], ["Al", 0.9692, 0.8222, 0.3779], ["Al", 0.6053, 0.5617, 0.2701], ["O", 0.2542, 0.315, 0.5901], ["O", 0.8996, 0.7874, 0.9486], ["O", 0.3348, 0.1097, 0.6711], ["O", 0.4659, 0.7291, 0.7942], ["Al", 0.6567, 0.2557, 0.6339], ["Al", 0.308, 0.1779, 0.033], ["O", 0.6037, 0.2809, 0.2491], ["Al", 0.3732, 0.0916, 0.3], ["Al", 0.5507, 0.9747, 0.4838], ["O", 0.4661, 0.5129, 0.8913], ["O", 0.8014, 0.3045, 0.0713], ["O", 0.5664, 0.0984, 0.9422], ["O", 0.3865, 0.225, 0.4085], ["Hf", 0.876, 0.5992, 0.2475], ["O", 0.0277, 0.3811, 0.0587], ["Al", 0.6751, 0.7776, 0.4122], ["O", 0.1369, 0.999, 0.5819], ["Al", 0.6236, 0.5071, 0.9469], ["Al", 0.8941, 0.8455, 0.7933], ["O", 0.6258, 0.4942, 0.1162], ["Hf", 0.349, 0.6168, 0.2852], ["Hf", 0.065, 0.0537, 0.9563], ["O", 0.6055, 0.6325, 0.4266], ["O", 0.0183, 0.3584, 0.4855], ["Al", 0.6935, 0.3336, 0.3723], ["O", 0.0019, 0.7825, 0.6628], ["Al", 0.6181, 0.7343, 0.0997], ["Al", 0.5146, 0.2405, 0.8745], ["O", 0.5166, 0.9527, 0.764], ["Al", 0.2338, 0.7977, 0.0589], ["O", 0.8032, 0.2199, 0.4208], ["Al", 0.0526, 0.3419, 0.2123], ["O", 0.7557, 0.0862, 0.1987], ["O", 0.2544, 0.7549, 0.2102], ["O", 0.1907, 0.5065, 0.4635], ["O", 0.9526, 0.9918, 0.3724], ["Al", 0.8861, 0.4211, 0.9895], ["O", 0.9067, 0.1459, 0.9251], ["O", 0.9539, 0.3499, 0.8453], ["Al", 0.279, 0.8573, 0.3563], ["O", 0.9355, 0.008, 0.0834], ["O", 0.5139, 0.2705, 0.7123], ["O", 0.7493, 0.9177, 0.7969], ["O", 0.8818, 0.5676, 0.0685], ["Al", 0.3716, 0.3422, 0.2678], ["O", 0.1247, 0.8532, 0.4108], ["O", 0.6206, 0.3681, 0.5148], ["Al", 0.0263, 0.5155, 0.4538], ["O", 0.5955, 0.5981, 0.6687], ["O", 0.1215, 0.1711, 0.4504], ["Al", 0.6531, 0.3392, 0.1112], ["O", 0.2611, 0.8734, 0.7561], ["O", 0.4059, 0.9708, 0.4173], ["O", 0.8032, 0.7131, 0.7325], ["Al", 0.3191, 0.7512, 0.8416], ["O", 0.4952, 0.6689, 0.1898], ["Hf", 0.1535, 0.1658, 0.6453], ["Al", 0.6498, 0.0325, 0.818], ["O", 0.1529, 0.1964, 0.0464], ["O", 0.4746, 0.0207, 0.1827], ["O", 0.8261, 0.7913, 0.4713], ["O", 0.7192, 0.1593, 0.7544]]}, "run_times": ["r²SCAN and HSE06 on the channel's crystal in our DFT code (8 atoms): 279 s on 16 vCPUs (AMD EPYC).", "melt and quench of the insulator on the channel with PET-MAD, 10 runs (263 atoms): 598 to 1,430 s each on 16 vCPUs (AMD EPYC, Intel Xeon).", "r²SCAN relaxation of the stack in our DFT code, 10 runs (263 atoms): 203 to 567 s each on 16 vCPUs (AMD EPYC, Intel Xeon).", "melt, quench and vibrations of the glass with PET-MAD, on its energy's gradient, 6 runs (120 atoms): 5,559 to 5,728 s each on 4 vCPUs (AMD EPYC).", "r²SCAN relaxation of the glass in our DFT code, 6 runs (120 atoms): 136 to 316 s each on 16 vCPUs (AMD EPYC, Intel Xeon).", "levels of the glass in our DFT code, once with HSE06 and twice with dielectric-dependent PBE0, 6 runs (120 atoms): 265 to 451 s each on 16 vCPUs (AMD EPYC, Intel Xeon)."]}